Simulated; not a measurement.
{"formula": "Ag6Se2S", "space_group": "C2/c", "property": "relaxed structure and formation energy", "method": {"name": "r²SCAN", "program": "dft", "known_error": "On compounds other than oxides and halides in our tests, it missed measured formation enthalpies by 0.06 eV per atom and volumes by 1.6% on average. Its competing phases and elements may have used any of our builds. Put on one zero, their energies agreed within 0.13 meV per atom in nine of ten, but about one magnetic run in fifty ended in another state."}, "notes": ["A learned potential took the relaxation's first steps, and DFT finished it. No distortion of lower symmetry was looked for, except any that an order of spins or orbitals brings, so the crystal may be unstable against one.", "The hull is built from a list of measured and predicted phases of these elements, in the same method. Most of those were relaxed by a learned potential and then loosely by DFT, which in a few left the potential's cell as it was.", "In our tests the cohesive energies of 22 transition metals missed by 0.4 eV per atom on average, and a compound carries its elements' errors in proportion.", "A label such as Ag1 counts that element's sites, in the structure's order.", "The formation energy is relative to fcc Ag, trigonal Se and orthorhombic S₈.", "Our list of phases has no other structure of this formula, so none was compared.", "r²SCAN puts Cu's and Ag's filled d levels too high, so such a compound's gap is typically 0.6 to 1.1 eV too narrow, and can close."], "caution": "Some of these results are doubtful; see the notes after them.", "values": {"formation_energy_eV_per_atom": -0.08, "energy_above_hull_meV_per_atom": 50, "cohesive_energy_eV_per_atom": 2.88, "band_gap_eV": 0.96, "gap_is_direct": true, "least_direct_gap_eV": 0.96, "density_g_per_cm3": 6.45, "volume_Å3_per_atom": 23.96, "magnetic_order": "none", "dimensions_of_bonding": 3, "is_polar": false, "nearest_neighbours_Å": {"Ag–S": 2.4, "Ag–Se": 2.53}, "neighbours": {"Ag1": "3 Se (1 at 2.57, 1 at 2.62 and 1 at 3.50 Å) and 6 Ag at 2.90 to 3.14 Å", "Ag2": "2 S at 2.40 and 3.39 Å, 1 Se at 2.53 Å and 4 Ag at 2.90 to 3.23 Å", "Ag3": "1 S at 2.42 Å, 2 Se at 2.58 and 2.97 Å and 3 Ag (1 at 2.95, 1 at 2.97 and 1 at 3.09 Å)", "Se": "6 Ag (4 at 2.53 to 2.62, 1 at 2.97 and 1 at 3.50 Å)", "S": "6 Ag (2 at 2.40, 2 at 2.42 and 2 at 3.39 Å)"}, "lowest_mixture_of_other_formulas": [{"formula": "Ag2Se", "space_group": "P2_12_12_1", "share_of_atoms": 0.667, "formation_energy_eV_per_atom": -0.132, "structure_is_from": "the Materials Project"}, {"formula": "Ag2S", "space_group": "Cmcm", "share_of_atoms": 0.333, "formation_energy_eV_per_atom": -0.125, "structure_is_from": "the Materials Project"}], "energy_above_that_mixture_meV_per_atom": 50}, "structure": {"cell": {"a": 10.686, "b": 13.658, "c": 6.041, "beta": 101.99}, "sites": [["Ag", "8f", 0.1245, 0.0069, 0.4009], ["Ag", "8f", 0.1502, 0.3715, 0.5682], ["Ag", "8f", 0.1591, 0.3675, 0.0597], ["Se", "8f", 0.148, 0.1527, 0.1316], ["S", "4e", 0, 0.4352, 0.25]], "relaxed_in": "r²SCAN", "before_relaxation": {"source": "a calculated one from the Alexandria database", "space_group": "C2/c", "cell": {"a": 10.751, "b": 13.824, "c": 6.111, "beta": 100.98}, "sites": [["Ag", "8f", 0.1243, 0.0048, 0.403], ["Ag", "8f", 0.1487, 0.3729, 0.5657], ["Ag", "8f", 0.1569, 0.3645, 0.0569], ["Se", "8f", 0.1505, 0.1521, 0.1403], ["S", "4e", 0, 0.435, 0.25]]}}, "notes_on_the_results": {"notes": ["In a separate calculation of its elastic constants at 0 K, a strain lowered the structure's energy, so it came out mechanically unstable. These values are for it undistorted.", "Through its 3 Se, Ag1 shares edges with 2 Ag, and corners with 11 Ag (Ag–Se–Ag 68 to 149°). Through its 1 Se and 2 S, Ag2 shares an edge with 1 Ag, and corners with 13 Ag (Ag–Se/S–Ag 68 to 151°). Through its 2 Se and 1 S, Ag3 shares an edge with 1 Ag, and corners with 13 Ag (Ag–Se/S–Ag 70 to 151°).", "No moments survive from a start with parallel spins.", "The band gap is direct, at Γ."]}, "run_times": {"relaxation_and_ground_state": ["The learned potential PET-MAD, first guess at the structure, which DFT may not use (18 atoms): 14 s on 4 vCPUs (AMD EPYC).", "r²SCAN single point (18 atoms, 24 k-points, spin-polarised): 26 s on 4 vCPUs (AMD EPYC).", "r²SCAN single point, 2 runs (18 atoms, 96 k-points): 15 to 16 s each on 16 vCPUs (AMD EPYC).", "r²SCAN relaxation (18 atoms, 48 k-points, 6 steps): 19 s on 16 vCPUs (AMD EPYC).", "r²SCAN single point with band energies, 2 runs (18 atoms, 75 k-points): 13 s (bands at 5 k-points) and 30 s (bands at 104 k-points) on 16 vCPUs (AMD EPYC).", "Together these used 27 vCPU-minutes."]}}